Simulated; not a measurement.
{"formula": "VTeO4", "space_group": "P2_1/c", "property": "one free layer's structure and bands, and the energy to peel it off the crystal", "method": {"name": "r²SCAN+U+rVV10 (U = 1 eV on V), with HSE06 for the gap that is marked so", "program": "dft", "known_error": "Layers with moments or a Hubbard U are all but untested against measurement, and in our tests of r²SCAN+rVV10 on others its exfoliation energies lay within the wide scatter of measurements for three crystals and 35% under the one measurement for a fourth, the gaps of 11 monolayers were on average a fifth narrower than tunnelling spectra give on a substrate (which itself narrows them), and the ionisation energies of three dichalcogenides were within 0.15 eV of the usual values on a substrate, so that with the narrow gaps their affinities came out 0.4 to 0.6 eV too large, while wide-gap BN's ionisation energy was 1.5 eV too small. Those tests were all without HSE06."}, "notes": ["X lies along the layer's a, and Y along its b.", "The layer's gap and levels depend on the Hubbard U, and on the program: in our tests on three such layers, two programs' gaps differed by 0.03 to 0.5 eV.", "The layer's other figures leave out spin–orbit coupling.", "The free layer keeps the order of spins that it has within the crystal, and no other was tried.", "The layer was relaxed with about 14 Å of vacuum between its images, keeping its symmetry, and wasn't tested for distortions or unstable vibrations. Its cell is converged to about 0.3% by its stress, with any steps made between relaxations in fixed cells.", "The space group and the ground state are the bulk crystal's, as are the sizes of the errors in the later notes, though their warnings about the method hold for the layer too.", "The remaining notes are on the crystal's structure and ground state.", "A real form can lie above another if it is made at high pressure or temperature. DFT can also misrank two forms, as r²SCAN puts rutile above anatase, and hcp Co above bcc.", "r²SCAN+U+rVV10 can choose the wrong magnetic order, or give one to a crystal that really has none.", "A U can give moments to a compound with one d electron that really has none, as it does the metal SrVO₃, and VO₂, whose ions really pair."], "caution": "Some of these results are doubtful; see the notes after them.", "values": {"exfoliation_energy_meV_per_Å2": 58.7, "exfoliation_energy_meV_per_atom": 178, "exfoliation_energy_without_relaxing_the_layer_meV_per_Å2": 80.0, "layer_band_gap_eV": 2.27, "layer_gap_is_direct": null, "layer_least_direct_gap_within_one_spin_eV": 2.27, "layer_least_direct_gap_at": "a point 0.8 of the way from Γ to X", "layer_band_gap_hse06_eV": 3.48, "layer_band_gap_with_spin_orbit_eV": 2.25, "layer_ionisation_energy_eV": 6.43, "layer_electron_affinity_eV": 4.17, "layer_magnetic_order": "ferromagnetic", "layer_net_moment_μB_per_formula_unit": 1.0, "layer_thickness_between_outermost_nuclei_Å": 5.96, "layer_strain_when_freed_percent": {"least": -0.4, "greatest": 0.8}, "layer_spacing_in_the_crystal_Å": 4.27, "shortest_contact_between_layers_Å": 2.65}, "structure": {"free_layer": {"layer_group_in_its_standard_setting": "p2_1/b11", "cell": {"a": 5.403, "b": 13.514, "gamma": 90.0}, "columns": ["element", "x", "y", "height_Å", "moment_within_its_sphere_μB"], "atoms": [["V", 0.1741, 0.6654, -1.434, 0.69], ["V", 0.6741, 0.8346, -1.434, 0.69], ["V", 0.3259, 0.1654, 1.434, 0.69], ["V", 0.8259, 0.3346, 1.434, 0.69], ["Te", 0.3476, 0.3932, -0.202, 0.01], ["Te", 0.8476, 0.1068, -0.202, 0.01], ["Te", 0.1524, 0.8932, 0.202, 0.01], ["Te", 0.6524, 0.6068, 0.202, 0.01], ["O", 0.2094, 0.6743, -2.982, -0.12], ["O", 0.7094, 0.8257, -2.982, -0.12], ["O", 0.3736, 0.9162, -1.154, 0.01], ["O", 0.8736, 0.5838, -1.154, 0.01], ["O", 0.3556, 0.5521, -0.597, -0.01], ["O", 0.8556, 0.9479, -0.597, -0.01], ["O", 0.4827, 0.7262, -0.587, 0.0], ["O", 0.9827, 0.7739, -0.587, 0.0], ["O", 0.0173, 0.2261, 0.587, 0.0], ["O", 0.5173, 0.2738, 0.587, 0.0], ["O", 0.1444, 0.0521, 0.597, -0.01], ["O", 0.6444, 0.4479, 0.597, -0.01], ["O", 0.1264, 0.4162, 1.154, 0.01], ["O", 0.6264, 0.0838, 1.154, 0.01], ["O", 0.2906, 0.1743, 2.982, -0.12], ["O", 0.7906, 0.3257, 2.982, -0.12]], "relaxed_in": "r²SCAN+U+rVV10 (U = 1 eV on V)"}, "bulk_crystal": {"cell": {"a": 4.27, "b": 13.406, "c": 5.423, "beta": 91.14}, "sites": [["V", "4e", 0.1684, 0.1597, 0.1642], ["Te", "4e", 0.4538, 0.6096, 0.8558], ["O", "4e", 0.2118, 0.6638, 0.3266], ["O", "4e", 0.2465, 0.0797, 0.8762], ["O", "4e", 0.2939, 0.2223, 0.4835], ["O", "4e", 0.3169, 0.0466, 0.3704]], "relaxed_in": "r²SCAN+U+rVV10 (U = 1 eV on V)", "starting_structure": "a measured one from the Crystallography Open Database"}}, "ground_state": {"method": "r²SCAN+U+rVV10", "program": "dft", "energy_above_hull_meV_per_atom": 15, "magnetic_order": "ferromagnetic", "kind_of_order_is_decided_in_this_method": false}, "notes_on_the_results": {"notes": ["The layer's gap comes out indirect, with its valence top at a point 0.9 of the way from Γ to X and its conduction bottom at a point 0.8 of the way from Γ to X, but by under 0.1 eV, too little for the method to settle.", "In HSE06, by the DFT code, at the same positions and without spin–orbit coupling, the layer's gap is 3.48 eV. The crystal's gap in HSE06 is 3.41 eV.", "In the DFT code's r²SCAN+U+rVV10, the layer's gap is 2.25 eV with spin–orbit coupling and 2.27 eV without. The run with the coupling was started with the spins along the layer's normal.", "Its electrons with a Hubbard U keep the orbitals that they fill in the crystal.", "The shortest contact between the crystal's layers is V–O, which may be partly a chemical bond, unlike those in the van der Waals crystals of our tests.", "The longer bonds between the layers would make the crystal count as three-dimensional if all were about 0.1 Å shorter, so calling it layered says little about how firmly the layers hold.", "The remaining notes are on the crystal's structure and ground state.", "The crystal lies 15 meV per atom above another structure of this formula, one from the Materials Project in space group P2_1/c too but with its atoms arranged differently.", "The magnetic order is undecided, since the lowest states are too close to rank with confidence.", "The gap depends on the order: in r²SCAN+U+rVV10 and on the same k-points, another state, with opposed spins and no net moment, has a gap that is 0.13 eV wider."]}, "run_times": {"this_property": ["r²SCAN+U+rVV10 single point, 5 runs (24 atoms, spin-polarised): from 17 s (70 k-points) to 44 s (10 k-points, cell with vacuum) on 16 vCPUs (AMD EPYC), summing to 2.2 min.", "r²SCAN+U+rVV10 relaxation in a fixed cell, 4 runs (24 atoms, 10 k-points, spin-polarised, cell with vacuum): from 55 s (5 steps) to 78 s (8 steps) on 16 vCPUs (AMD EPYC), summing to 4.4 min.", "r²SCAN+U+rVV10 single point with band energies, 7 runs (24 atoms, spin-polarised, cell with vacuum): from 44 s (6 k-points, bands at 21 k-points) to 89 s (10 k-points, bands at 28 k-points) on 16 vCPUs (AMD EPYC), summing to 7.8 min.", "HSE06 single point with band energies (24 atoms, 4 k-points, bands at 3 k-points, spin-polarised, cell with vacuum): 75 s on 32 vCPUs (AMD EPYC).", "HSE06 single point with band energies (24 atoms, 24 k-points, bands at 5 k-points, spin-polarised): 96 s on 16 vCPUs (AMD EPYC).", "r²SCAN+U+rVV10+SOC single point with band energies (24 atoms, 6 k-points, bands at 21 k-points, cell with vacuum): 5.8 min on 32 vCPUs (AMD EPYC).", "Together these used 8.0 vCPU-hours."]}}